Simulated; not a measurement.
{"formula": "Y2Rh3ZnSi4", "space_group": "P-4m2", "property": "plasma frequency and Fermi velocity", "method": {"name": "r²SCAN", "program": "The DFT code and BoltzTraP2 26.3.1", "known_error": "In our tests on 28 metals, its plasma frequencies missed the measured ones by 13% in the median and were mostly too high, most of all in the magnets Fe and FeSn, at 1.7 and 2.6 times the measured."}, "notes": ["BoltzTraP2 interpolated the bands from 765 irreducible k-points. The sums over the Fermi surface are at 300 K, without spin–orbit coupling. The plasma frequency is Drude's, unscreened. All electrons are taken to have one mean free path λ, which isn't calculated. Correlations that make electrons heavier are left out."], "values": {"plasma_frequency_eV": 4.41, "rms_fermi_velocity_1e5_m_per_s": 5.03, "resistivity_times_mean_free_path_1e-16_ohm_m2": 13.6, "lowest_plasma_frequency_eV": 2.81, "highest_plasma_frequency_eV": 5.03, "resistivity_times_mean_free_path_along_best_axis_1e-16_ohm_m2": 10.7, "resistivity_times_mean_free_path_along_worst_axis_1e-16_ohm_m2": 28.8}, "structure": {"cell": {"a": 4.072, "c": 10.011}, "sites": [["Y", "2g", 0, 0.5, 0.2542], ["Rh", "1a", 0, 0, 0], ["Rh", "2g", 0, 0.5, 0.6238], ["Zn", "1b", 0.5, 0.5, 0], ["Si", "1c", 0.5, 0.5, 0.5], ["Si", "1d", 0, 0, 0.5], ["Si", "2g", 0, 0.5, 0.8591]], "relaxed_in": "r²SCAN", "starting_structure": "a calculated one from the Alexandria database"}, "ground_state": {"method": "r²SCAN", "program": "dft", "energy_above_hull_meV_per_atom": 73, "magnetic_order": "none"}, "notes_on_the_results": {"notes": ["The plasma frequency is 5.03 eV in the ab plane and 2.81 along c, with a root mean square of 4.41. On their own k-mesh, these sums have 0.49 states per eV and atom at the Fermi level.", "The resistivity times λ is 10.7 × 10⁻¹⁶ Ω m² in the ab plane and 28.8 along c, with a harmonic mean of 13.6."]}, "run_times": {"this_property": ["r²SCAN single point with band energies (10 atoms, 256 k-points, bands at 56 k-points): 15 s on 4 vCPUs (AMD EPYC).", "r²SCAN single point with band energies, 6 runs (10 atoms, 256 k-points): from 9 s (bands at 135 k-points) to 20 s (bands at 765 k-points) on 16 vCPUs (AMD EPYC), summing to 88 s.", "BoltzTraP2, band interpolation and Boltzmann transport, 4 runs (10 atoms, 7 bands): from 4 s (56 irreducible k-points) to 9 s (765 irreducible k-points) on 4 vCPUs (AMD EPYC), summing to 24 s.", "Together these used 26 vCPU-minutes."]}}